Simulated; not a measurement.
{"formula": "Mg2GaSn", "space_group": "P4/mmm", "property": "orbital make-up of the electronic states", "method": {"name": "r²SCAN, with Löwdin's projections of the states", "program": "our DFT code", "known_error": "In our tests on 61 crystals, our DFT code and VASP agreed within 0.05 eV on a centre and 1 point on a share nine times in ten, but another choice of orbitals often changes a share by 10 to 60% of itself, and typically moves a centre by 0.1 eV, or by 0.3 for an early metal's d and 0.7 for a metal's p."}, "notes": ["Our DFT code projects the states on free atoms' orbitals, made orthogonal by Löwdin's method, and our own script averages over energy, so counts and shares are approximate.", "A shell's centre is the mean energy of the middle 80% of its filled states, over all its element's atoms, and its marks are the means around their 10% and 90% points. Its count includes its share of the bonds, so a formally empty shell has one too.", "Energies are from the Fermi level, and states are counted down to −17 eV. A shell may have gaps between its marks, so its centre is a mean and needn't be a level. Weight in a distant band can pull a mark far out, and the centre too.", "Densities of states are of both spins, and are converged to about 5%, except beside narrow peaks and in dips. Those at the Fermi level are averaged over about 0.1 eV, so beside a steep edge they take in its tail.", "The rest of the states lies in shells that aren't named, such as most elements' outer s, or in no orbital, as between the atoms. Most metals' empty p shells aren't projected on, so their neighbours' counts and shares take in part of that weight.", "These states are calculated without spin–orbit coupling, which would split Sn 5p.", "The remaining notes are on the crystal's structure and ground state.", "r²SCAN puts grey tin, the reference for Sn, about 0.1 eV per atom too far below white tin, the metal (against the real difference in Mehl et al., arXiv:2010.07168). So a metal's formation energy can be about 0.1 eV too high for each Sn atom, as our fit to measured intermetallics also finds, with a wide scatter. That changes its energy above the hull only where elemental Sn is a competing phase."], "structure": {"cell": {"a": 4.486, "c": 4.18}, "sites": [["Mg", "2e", 0, 0.5, 0.5], ["Ga", "1a", 0, 0, 0], ["Sn", "1c", 0.5, 0.5, 0]], "relaxed_in": "r²SCAN", "starting_structure": "a calculated one from the Alexandria database"}, "values": {"filled_shells": {"Ga 4s": {"electrons_per_atom": 1.6, "centre_eV": -5.69, "lower_mark_eV": -9.0, "upper_mark_eV": -1.2}, "Ga 4p": {"electrons_per_atom": 2.7, "centre_eV": -3.12, "lower_mark_eV": -7.7, "upper_mark_eV": -0.7}, "Sn 5s": {"electrons_per_atom": 1.6, "centre_eV": -7.34, "lower_mark_eV": -9.7, "upper_mark_eV": -2.5}, "Sn 5p": {"electrons_per_atom": 3.4, "centre_eV": -3.02, "lower_mark_eV": -6.6, "upper_mark_eV": -0.6}}, "states_at_the_fermi_level_per_eV_per_atom": 0.35, "mean_states_per_eV_per_atom_in_ranges_from_the_fermi_level": {"−1.5 to 0 eV": 0.36, "−0.3 to 0 eV": 0.36, "0 to 0.3 eV": 0.32, "0 to 1.5 eV": 0.36}, "shares_at_the_fermi_level_percent": {"Sn 5p": 35, "Ga 4p": 25, "Ga 4s": 10, "Sn 5s": 3, "the rest": 27}, "states_at_the_fermi_level_per_eV_per_atom_of_its_element": {"Ga 4s": 0.13, "Ga 4p": 0.34, "Sn 5s": 0.048, "Sn 5p": 0.48}}, "ground_state": {"method": "r²SCAN", "program": "our DFT code", "energy_above_hull_meV_per_atom": 105, "magnetic_order": "none"}, "notes_on_the_results": {"notes": ["Within 1.5 eV of the Fermi level the density of states, per eV and atom and averaged over about 0.1 eV, is highest (0.45) at +1.40 eV. Within 1.5 eV of the Fermi level it is lowest (0.31) at +0.25 eV."]}, "run_times": {"this_property": ["Our DFT code, r²SCAN single point with density of states (4 atoms, 576 k-points, 3,600-point k-mesh for the density of states): 26 s on 4 vCPUs (Intel Xeon)."]}}